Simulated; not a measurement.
{"formula": "CdReO4F", "space_group": "C2/m", "property": "refractive index and optical absorption", "method": {"name": "r²SCAN by independent particles, moved to HSE06's gap, without excitons, local fields, phonons or spin–orbit coupling", "program": "dft", "known_error": "In our tests on 54 crystals with direct gaps over 1.2 eV, it missed the refractive index measured below the gap by 3% on average, while Abbe numbers were about a quarter too high, and absorption near the edge was often only half the measured."}, "notes": ["If p, d or f levels of Re form a band edge, spin–orbit coupling mixes them, which can brighten a weak or forbidden transition, though not one that parity forbids, and can shrink the spread between polarisations.", "The onsets share the error of HSE06's gap. In our tests on 35 oxides of early transition metals to which it gave over 4 eV, HSE06's gap was always wider than the measured one, mostly an edge of absorption, by 1.0 eV on average.", "Coordinates of k are in the reciprocal axes of the conventional cell.", "The remaining notes are on the crystal's structure and ground state.", "The gap in r²SCAN is typically 20 to 30% too narrow, by our tests."], "values": {"refractive_index_at_long_wavelengths": 1.82, "electronic_permittivity": 3.32, "refractive_index_at_589_nm": 1.86, "refractive_index_at_589_nm_by_polarisation": {"at 26° from a": 1.84, "at 45° from c": 1.87, "along b": 1.87}, "birefringence_at_long_wavelengths": 0.03, "birefringence_at_589_nm": 0.033, "abbe_number": 31, "onset_of_direct_absorption_at_1_per_μm_eV": 5.43, "onset_above_band_gap_eV": 0.11, "onset_of_direct_absorption_at_10_per_μm_eV": 5.58, "direct_absorption_at_589_nm_per_μm": 0, "efficiency_of_an_ideal_solar_cell_0.5_μm_thick_by_direct_absorption_percent": 0.0}, "structure": {"cell": {"a": 8.977, "b": 7.446, "c": 7.389, "beta": 109.11}, "sites": [["Cd", "4i", 0.1815, 0, 0.156], ["Re", "4i", 0.3552, 0, 0.7245], ["O", "4i", 0.2332, 0, 0.4891], ["O", "4i", 0.4508, 0, 0.2704], ["O", "8j", 0.173, 0.3096, 0.1573], ["F", "4i", 0.0632, 0, 0.8494]], "relaxed_in": "r²SCAN", "starting_structure": "a calculated one from the Alexandria database"}, "ground_state": {"method": "r²SCAN", "program": "dft", "energy_above_hull_meV_per_atom": 53, "magnetic_order": "none"}, "notes_on_the_results": {"notes": ["Every transition is moved up by 1.21 eV, which makes the least direct gap 5.34 eV, as in HSE06. The band gap in HSE06 is 5.31 eV, and without phonons nothing is absorbed between the two.", "The transition across r²SCAN's least direct gap, at the zone-boundary point k = (0, 0, 0.5), is weak: its Kane energy 2|p|²/m is 0.06 eV, as a mean over polarisations. That is summed over the 2 transitions within about 0.03 eV of the lowest. The first transition at that point whose mean Kane energy is 1 eV or more lies 0.91 eV higher.", "Some polarisation reaches 1 per μm at 5.38 eV, and at 5.51 eV all of them do, a spread of 0.14 eV. The first polarisation lies nearly perpendicular to the ab plane and the last along b, 90° apart.", "Up to 12 eV, the mean ε₂, smoothed by 0.1 eV, has peaks of 5.1 at 6.5 eV and 4.6 at 8.4 eV."]}, "run_times": {"this_property": ["HSE06 single point with band energies (14 atoms, 30 k-points, bands at 6 k-points): 21 s on 16 vCPUs (Intel Xeon).", "r²SCAN single point with independent-particle optics (14 atoms, 75 k-points, 124 bands, k·p interpolation between the k-points): 71 s on 4 vCPUs (Intel Xeon).", "r²SCAN single point with independent-particle optics (14 atoms, 75 k-points, 1 k-point for the optics, 37 empty bands): 28 s on 4 vCPUs (Intel Xeon).", "Together these used 12 vCPU-minutes."]}}